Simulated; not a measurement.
{"film": "borophosphosilicate glass with three B and two P to 14 Si", "gas": "HCl", "bond": "B–O", "reaction": "B–O + HCl → B–Cl + H–O", "method": "Plane-wave PAW DFT in VASP 6.6.1, at Γ, in fixed periodic cells with one molecule and no spin. The learned potential PET-MAD, with D3(BJ), proposed paths from each bond's roomiest sides, chose the bonds that DFT repeats, and chose the optimiser's steps. r²SCAN+rVV10 converged every minimum and saddle on its own forces at 400 eV, and relaxed down both sides of each saddle. Vibrations, and the energies that an outcome or a doubt quotes, are also at those settings. The other energies are single points at those structures, at 600 eV and with harder PAW datasets for most non-metals, in r²SCAN+rVV10, r²SCAN, rev-vdW-DF2 and PBE0-D3(BJ), of which the last three may prefer other structures. The top and the products were also tried as a triplet and with opposed spins, in r²SCAN+rVV10.", "cells": "The film is modelled by 5 periodic cells, with no surface, which were chosen from 12 for a low energy and a wide gap. Each was built from chosen groups, with no dangling bond, by Wooten, Winer and Weaire's bond switching on our own rough springs, at a chosen 2.18 g/cm³, so its chemistry is assumed, and a deposited film has more defects. The learned potential PET-MAD-S 1.6 then relaxed each, with or without a brief anneal, and kept whichever of 40 or more local disturbances lowered it, and r²SCAN+rVV10 relaxed it to zero stress. This record uses 3 of them, with their atoms relaxed again in VASP.", "atoms_in_a_cell": {"Si": 28, "B": 6, "P": 4, "O": 75}, "check_against_measurements": "These reactions missed our check against the literature, which is thin, and covers only H₂O and H₂ at Si–O, Ge–O, Si–Si and Si–N. With zero-point energies, r²SCAN+rVV10's lowest energies of reaction were 0.5 to 1.6 eV under four measured enthalpies, in silica, a sodium silicate and amorphous silicon, with one sign right. That mean error of 1.1 eV, or 530% of their size, misses both our first mark of 35% and the looser 0.3 eV that replaced it. Looking afterwards, we found each measured value between our lowest and typical ones, so these quickly made cells' most strained bonds are probably weaker than those that such measurements see. Only two of three measured orders were right, as H₂ came out harder to free from silicon than from its nitride. Two barriers met their mark of 25% on average, which says little: H₂'s release from silicon was 36% too high, and SiO₂'s typical barrier for H₂O matched a value that a model only extrapolates from the growth of cracks.", "known_errors": "In 14 such reactions of small molecules, all four functionals put the top too low against CCSD(T), by 0.16 to 0.23 eV on average (12 to 18%). So their agreement doesn't bound the error, and a rate may be 10³ to 10⁴ times too high at 25 °C, though tunnelling would raise the true one. Their energies of reaction were 0.03 to 0.05 eV off (4 to 8%). At 26 bonds in films, none of them a sulphide or selenide, our second DFT code agreed in r²SCAN+rVV10 to about 0.01 eV (1 to 2%). So did a 2×2×2 mesh, but for In₂O₃ and silicon's Si–Si, where it was 0.05 to 0.08 eV higher (3 to 13%). The search can miss the molecule's lowest pose near a bond, which leaves a barrier too low. The rest is by the learned potential. In a cell twice as wide, tops moved by 0.05 eV on average (3%) and products by 0.08 eV (13%), mostly down. The choice of random bonds leaves a typical value unsure by about 0.2 eV (11% of a top, and 27% of an energy of reaction), and a lowest value depends on these cells' few most strained bonds. In eight cases of silicon's compounds with no metal, a search with twice the effort moved no lowest or median top or energy of reaction by over 0.07 eV (7% of their mean size).", "definitions": "The molecule H–Y splits across one of the film's bonds M–X, to give M–Y and X–H. Here M is B, X is O, and Y is the molecule's Cl. Energies over the free gas include the strain of making room in a cell of fixed volume, which a surface would spare, and which can outweigh the bonds' own energies in a dense film or for a large molecule. The molecule reacts alone, inside the film. A second molecule, a surface, a charge or a radical can lower the barrier greatly. Other reactions, as where H goes to an atom that isn't bonded to M, weren't searched, and may be easier or end lower. These products too may lie lower once they have moved further apart. The top is the path's highest saddle, and the barrier counts from the lowest minimum found before it, which is usually the intact molecule near the bond or bound to M. Its way through the film to that minimum isn't included, and may be the slower step. The potential also proposed other forms of the molecule and of the products near the path's two ends, and the ways between those and the path weren't followed. The energy of reaction is that of the products' lowest form found. Where the film relaxed lower once the gas was taken away, energies count from that. Rates are for one bond, by harmonic transition-state theory, with no tunnelling or back reaction. Only the molecule, M, X and X's own H vibrate, none more softly than 60 cm⁻¹. A prefactor goes with the barrier as given, and so holds the zero-point term. The rate at 1 bar is the rate once there times the chance that a molecule is there, in equilibrium with an ideal gas, and free energies have each gas at 1 bar. The film needn't last at these temperatures.", "search": "The cells have 54 such bonds. The potential searched 24 at random, and 24 more whose tops or products were their cell's lowest in a quicker look at the rest. At the random ones it found a saddle at 21, the molecule splitting at another bond first at 2 and products that didn't last at 1. Those counts aren't DFT's.", "summary_eV": {"the lowest top over the free gas": {"r²SCAN+rVV10": 0.7, "r²SCAN": 0.98, "rev-vdW-DF2": 0.77, "PBE0-D3(BJ)": 0.78, "note": "M and X stay bonded."}, "the barrier at the bond with the lowest top": {"r²SCAN+rVV10": 0.95, "r²SCAN": 0.95, "rev-vdW-DF2": 0.93, "PBE0-D3(BJ)": 0.98, "note": "M and X stay bonded."}, "the lowest energy of reaction": {"r²SCAN+rVV10": -0.51, "r²SCAN": -0.21, "rev-vdW-DF2": -0.42, "PBE0-D3(BJ)": -0.49, "note": "M and X stay bonded."}, "a typical top over the free gas": {"r²SCAN+rVV10": 1.32, "r²SCAN": 1.62, "rev-vdW-DF2": 1.42, "PBE0-D3(BJ)": 1.46, "note": "It's over 3 bonds. M and X stay bonded at 1 of them."}, "a typical barrier": {"r²SCAN+rVV10": 1.51, "r²SCAN": 1.53, "rev-vdW-DF2": 1.51, "PBE0-D3(BJ)": 1.59, "note": "It's over 3 bonds. M and X stay bonded at 1 of them."}, "a typical energy of reaction": {"r²SCAN+rVV10": 0.44, "r²SCAN": 0.73, "rev-vdW-DF2": 0.54, "PBE0-D3(BJ)": 0.5, "note": "It's over 3 bonds. M and X stay bonded at 1 of them."}}, "methods_agree_on": {"the sign of the lowest energy of reaction": true, "the sign of a typical energy of reaction": true, "the order of the bonds' tops": true, "the order of their energies of reaction": true}, "bonds": [{"cell": 1, "atoms_M_and_X": [29, 50], "chosen_for": "being typical", "outcome": "The path has one saddle. The barrier counts from another minimum of the molecule's, which lies 0.02 eV under the path's start.", "over_the_free_gas_and_the_bare_film_eV": {"before the top": {"r²SCAN+rVV10": -0.2, "r²SCAN": 0.08, "rev-vdW-DF2": -0.13, "PBE0-D3(BJ)": -0.15}, "top": {"r²SCAN+rVV10": 1.41, "r²SCAN": 1.72, "rev-vdW-DF2": 1.47, "PBE0-D3(BJ)": 1.57}, "products": {"r²SCAN+rVV10": 0.51, "r²SCAN": 0.81, "rev-vdW-DF2": 0.63, "PBE0-D3(BJ)": 0.6}}, "barrier_eV": {"r²SCAN+rVV10": 1.61, "r²SCAN": 1.64, "rev-vdW-DF2": 1.6, "PBE0-D3(BJ)": 1.72}, "r²SCAN+rVV10": {"zero-point_energies_to_add_eV": {"before the top": 0.06, "top": 0.03, "products": 0.14}, "top's_imaginary_wavenumber_with_the_rest_of_the_film_held_per_cm": 393, "bare_film": {"M's_neighbours_Å": "O 1.35, O 1.36, O 1.38", "X's_neighbours_Å": "B 1.38, P 1.57", "angles_at_X_from_M_degrees": [142], "distances_Å": {"M–X": 1.38}, "Bader_charges": {"M": 2.43, "X": -1.59}, "gap_at_Γ_eV": {"r²SCAN+rVV10": 5.78, "PBE0-D3(BJ)": 7.81}}, "before the top": {"distances_Å": {"M–X": 1.38, "M–Y": 4.37, "Y–H": 1.29, "X–H": 4.53}, "Bader_charges": {"M": 2.43, "X": -1.59, "Y": -0.35, "H": 0.34}, "Y's_neighbours_Å": "H 1.29", "gap_at_Γ_eV": {"r²SCAN+rVV10": 5.77, "PBE0-D3(BJ)": 7.81}}, "top": {"distances_Å": {"M–X": 1.55, "M–Y": 2.31, "Y–H": 1.75, "X–H": 1.09}, "Bader_charges": {"M": 2.38, "X": -1.51, "Y": -0.64, "H": 0.62}, "gap_at_Γ_eV": {"r²SCAN+rVV10": 5.53, "PBE0-D3(BJ)": 7.41}}, "products": {"distances_Å": {"M–X": 2.46, "M–Y": 1.78, "Y–H": 3.4, "X–H": 0.98}, "Bader_charges": {"M": 2.34, "X": -1.44, "Y": -0.72, "H": 0.67}, "Y's_neighbours_Å": "B 1.78", "gap_at_Γ_eV": {"r²SCAN+rVV10": 5.68, "PBE0-D3(BJ)": 7.7}}, "atoms_about_M_at_the_top_Å": "B(M) 0.00 0.00 0.00; O 1.32 0.10 -0.23; O -0.66 -0.99 0.65; O(X) -0.68 1.39 0.11; H(H) -1.16 1.21 -0.85; Cl(Y) -1.16 -0.11 -2.00; Si -0.96 -2.53 0.23; Si 2.89 0.31 0.14; P -1.58 2.25 1.21; O -1.37 1.52 2.56; O 0.84 1.96 -2.62; O -2.15 -2.70 -0.88; O -3.00 1.80 0.75; B 1.09 0.95 -3.48; O -1.24 3.65 1.18; Si 0.32 3.41 -2.18; O -1.27 3.41 -2.00", "rates": {"25 °C": {"log10_prefactor_per_s": 12.7, "log10_rate_once_there_per_s": -14.6, "log10_rate_at_1_bar_per_s": -19.2, "its_range_over_the_methods": [-24.3, -19.2], "free_energy_of_reaction_eV": 1.09}, "400 °C": {"log10_prefactor_per_s": 12.4, "log10_rate_once_there_per_s": 0.3, "log10_rate_at_1_bar_per_s": -5.7, "its_range_over_the_methods": [-8.0, -5.7], "free_energy_of_reaction_eV": 1.68}, "900 °C": {"log10_prefactor_per_s": 12.2, "log10_rate_once_there_per_s": 5.3, "log10_rate_at_1_bar_per_s": -0.9, "its_range_over_the_methods": [-2.2, -0.9], "free_energy_of_reaction_eV": 2.42}}}}, {"cell": 1, "atoms_M_and_X": [29, 99], "chosen_for": "being typical", "outcome": "The path has 2 saddles. The barrier counts from another minimum of the molecule's, which lies 0.07 eV under the path's start. That minimum was found close by in another search, which may not be among these runs.", "over_the_free_gas_and_the_bare_film_eV": {"before the top": {"r²SCAN+rVV10": -0.25, "r²SCAN": 0.03, "rev-vdW-DF2": -0.17, "PBE0-D3(BJ)": -0.2}, "top": {"r²SCAN+rVV10": 1.38, "r²SCAN": 1.69, "rev-vdW-DF2": 1.42, "PBE0-D3(BJ)": 1.53}, "products": {"r²SCAN+rVV10": 0.49, "r²SCAN": 0.77, "rev-vdW-DF2": 0.5, "PBE0-D3(BJ)": 0.55}}, "barrier_eV": {"r²SCAN+rVV10": 1.63, "r²SCAN": 1.66, "rev-vdW-DF2": 1.59, "PBE0-D3(BJ)": 1.73}, "r²SCAN+rVV10": {"zero-point_energies_to_add_eV": {"before the top": 0.06, "top": 0.04, "products": 0.13}, "top's_imaginary_wavenumber_with_the_rest_of_the_film_held_per_cm": 462, "each_step's_start,_saddle_and_end_over_the_path's_start,_at_the_search's_settings,_eV": [[0.0, 1.58, 0.83], [0.83, 0.84, 0.72]], "bare_film": {"M's_neighbours_Å": "O 1.35, O 1.36, O 1.38", "X's_neighbours_Å": "B 1.35, Si 1.62", "angles_at_X_from_M_degrees": [142], "distances_Å": {"M–X": 1.35}, "Bader_charges": {"M": 2.43, "X": -1.62}, "gap_at_Γ_eV": {"r²SCAN+rVV10": 5.78, "PBE0-D3(BJ)": 7.81}}, "before the top": {"distances_Å": {"M–X": 1.35, "M–Y": 4.29, "Y–H": 1.3, "X–H": 4.08}, "Bader_charges": {"M": 2.44, "X": -1.62, "Y": -0.37, "H": 0.36}, "Y's_neighbours_Å": "H 1.30", "gap_at_Γ_eV": {"r²SCAN+rVV10": 5.78, "PBE0-D3(BJ)": 7.8}}, "top": {"distances_Å": {"M–X": 1.54, "M–Y": 2.3, "Y–H": 1.73, "X–H": 1.08}, "Bader_charges": {"M": 2.37, "X": -1.52, "Y": -0.64, "H": 0.61}, "gap_at_Γ_eV": {"r²SCAN+rVV10": 5.66, "PBE0-D3(BJ)": 7.51}}, "products": {"distances_Å": {"M–X": 2.61, "M–Y": 1.76, "Y–H": 3.76, "X–H": 0.97}, "Bader_charges": {"M": 2.33, "X": -1.47, "Y": -0.71, "H": 0.66}, "Y's_neighbours_Å": "B 1.76", "gap_at_Γ_eV": {"r²SCAN+rVV10": 5.64, "PBE0-D3(BJ)": 7.67}}, "atoms_about_M_at_the_top_Å": "B(M) 0.00 0.00 0.00; O 1.30 -0.27 -0.26; O -0.35 1.21 0.56; O(X) -0.93 -1.14 0.44; H(H) -1.64 -0.81 -0.31; Cl(Y) -1.37 -0.08 -1.85; P -1.47 2.03 1.31; Si 2.86 0.03 0.17; Si -0.95 -2.82 0.22; O 0.85 1.68 -2.56; O -2.83 1.51 0.72; O 0.41 -3.35 -0.41; O -2.12 -2.99 -0.90; O -1.26 -3.40 1.67", "rates": {"25 °C": {"log10_prefactor_per_s": 12.7, "log10_rate_once_there_per_s": -14.9, "log10_rate_at_1_bar_per_s": -18.8, "its_range_over_the_methods": [-23.9, -18.8], "free_energy_of_reaction_eV": 1.06}, "400 °C": {"log10_prefactor_per_s": 12.4, "log10_rate_once_there_per_s": 0.3, "log10_rate_at_1_bar_per_s": -5.5, "its_range_over_the_methods": [-7.8, -5.5], "free_energy_of_reaction_eV": 1.63}, "900 °C": {"log10_prefactor_per_s": 12.4, "log10_rate_once_there_per_s": 5.4, "log10_rate_at_1_bar_per_s": -0.8, "its_range_over_the_methods": [-2.1, -0.8], "free_energy_of_reaction_eV": 2.36}}}}, {"cell": 1, "atoms_M_and_X": [34, 67], "chosen_for": "a low top", "outcome": "The path has one saddle. The barrier counts from another minimum of the molecule's, which lies 0.05 eV under the path's start. M and X stay bonded in the products.", "over_the_free_gas_and_the_bare_film_eV": {"before the top": {"r²SCAN+rVV10": -0.25, "r²SCAN": 0.03, "rev-vdW-DF2": -0.17, "PBE0-D3(BJ)": -0.2}, "top": {"r²SCAN+rVV10": 0.7, "r²SCAN": 0.98, "rev-vdW-DF2": 0.77, "PBE0-D3(BJ)": 0.78}, "products": {"r²SCAN+rVV10": 0.04, "r²SCAN": 0.33, "rev-vdW-DF2": 0.13, "PBE0-D3(BJ)": 0.07}}, "barrier_eV": {"r²SCAN+rVV10": 0.95, "r²SCAN": 0.95, "rev-vdW-DF2": 0.93, "PBE0-D3(BJ)": 0.98}, "r²SCAN+rVV10": {"zero-point_energies_to_add_eV": {"before the top": 0.06, "top": 0.01, "products": 0.13}, "top's_imaginary_wavenumber_with_the_rest_of_the_film_held_per_cm": 625, "bare_film": {"M's_neighbours_Å": "O 1.36, O 1.36, O 1.37", "X's_neighbours_Å": "B 1.37, Si 1.63", "angles_at_X_from_M_degrees": [127], "distances_Å": {"M–X": 1.37}, "Bader_charges": {"M": 2.43, "X": -1.62}, "gap_at_Γ_eV": {"r²SCAN+rVV10": 5.78, "PBE0-D3(BJ)": 7.81}}, "before the top": {"distances_Å": {"M–X": 1.37, "M–Y": 3.02, "Y–H": 1.3, "X–H": 3.37}, "Bader_charges": {"M": 2.43, "X": -1.62, "Y": -0.37, "H": 0.36}, "Y's_neighbours_Å": "H 1.30", "gap_at_Γ_eV": {"r²SCAN+rVV10": 5.78, "PBE0-D3(BJ)": 7.8}}, "top": {"distances_Å": {"M–X": 1.52, "M–Y": 2.31, "Y–H": 1.64, "X–H": 1.13}, "Bader_charges": {"M": 2.38, "X": -1.54, "Y": -0.62, "H": 0.58}, "gap_at_Γ_eV": {"r²SCAN+rVV10": 5.45, "PBE0-D3(BJ)": 7.28}}, "products": {"distances_Å": {"M–X": 1.69, "M–Y": 1.85, "Y–H": 3.08, "X–H": 0.99}, "Bader_charges": {"M": 2.36, "X": -1.5, "Y": -0.74, "H": 0.69}, "Y's_neighbours_Å": "B 1.85", "gap_at_Γ_eV": {"r²SCAN+rVV10": 5.45, "PBE0-D3(BJ)": 7.3}}, "atoms_about_M_at_the_top_Å": "B(M) 0.00 0.00 0.00; O -0.26 1.02 0.85; O 1.17 -0.05 -0.70; O(X) -1.24 -0.61 -0.65; H(H) -1.07 -1.52 0.00; Cl(Y) -0.08 -1.95 1.25; Si 0.48 2.34 1.43; Si 2.20 -0.94 -1.55; Si -2.79 0.03 -0.61; O -2.99 0.72 0.80; O -2.86 1.01 -1.89; O -0.62 -2.37 -2.97; O -3.75 -1.26 -0.75; O 1.41 -4.14 2.45", "rates": {"25 °C": {"log10_prefactor_per_s": 13.4, "log10_rate_once_there_per_s": -2.6, "log10_rate_at_1_bar_per_s": -6.5, "its_range_over_the_methods": [-11.3, -6.5], "free_energy_of_reaction_eV": 0.6}, "400 °C": {"log10_prefactor_per_s": 12.9, "log10_rate_once_there_per_s": 5.8, "log10_rate_at_1_bar_per_s": 0.1, "its_range_over_the_methods": [-2.0, 0.1], "free_energy_of_reaction_eV": 1.18}, "900 °C": {"log10_prefactor_per_s": 12.8, "log10_rate_once_there_per_s": 8.7, "log10_rate_at_1_bar_per_s": 2.6, "its_range_over_the_methods": [1.3, 2.6], "free_energy_of_reaction_eV": 1.93}}}}, {"cell": 2, "atoms_M_and_X": [30, 57], "chosen_for": "low products", "outcome": "The path has one saddle. The barrier counts from another minimum of the molecule's, which lies 0.11 eV under the path's start. That minimum was found close by in another search, which may not be among these runs. M and X stay bonded in the products.", "over_the_free_gas_and_the_bare_film_eV": {"before the top": {"r²SCAN+rVV10": -0.13, "r²SCAN": 0.17, "rev-vdW-DF2": 0.02, "PBE0-D3(BJ)": -0.05}, "top": {"r²SCAN+rVV10": 0.74, "r²SCAN": 1.06, "rev-vdW-DF2": 0.89, "PBE0-D3(BJ)": 0.85}, "products": {"r²SCAN+rVV10": -0.51, "r²SCAN": -0.21, "rev-vdW-DF2": -0.42, "PBE0-D3(BJ)": -0.49}}, "barrier_eV": {"r²SCAN+rVV10": 0.87, "r²SCAN": 0.88, "rev-vdW-DF2": 0.87, "PBE0-D3(BJ)": 0.91}, "r²SCAN+rVV10": {"zero-point_energies_to_add_eV": {"before the top": 0.07, "top": 0.08, "products": 0.09}, "top's_imaginary_wavenumber_with_the_rest_of_the_film_held_per_cm": 423, "bare_film": {"M's_neighbours_Å": "O 1.35, O 1.35, O 1.37", "X's_neighbours_Å": "B 1.35, Si 1.61", "angles_at_X_from_M_degrees": [134], "distances_Å": {"M–X": 1.35}, "Bader_charges": {"M": 2.44, "X": -1.61}, "gap_at_Γ_eV": {"r²SCAN+rVV10": 5.71, "PBE0-D3(BJ)": 7.73}}, "before the top": {"distances_Å": {"M–X": 1.35, "M–Y": 3.0, "Y–H": 1.3, "X–H": 3.78}, "Bader_charges": {"M": 2.44, "X": -1.62, "Y": -0.37, "H": 0.37}, "Y's_neighbours_Å": "H 1.30", "gap_at_Γ_eV": {"r²SCAN+rVV10": 5.8, "PBE0-D3(BJ)": 7.81}}, "top": {"distances_Å": {"M–X": 1.48, "M–Y": 2.58, "Y–H": 1.96, "X–H": 1.03}, "Bader_charges": {"M": 2.42, "X": -1.54, "Y": -0.72, "H": 0.67}, "gap_at_Γ_eV": {"r²SCAN+rVV10": 5.21, "PBE0-D3(BJ)": 6.96}}, "products": {"distances_Å": {"M–X": 1.56, "M–Y": 1.9, "Y–H": 3.62, "X–H": 1.07}, "Bader_charges": {"M": 2.37, "X": -1.54, "Y": -0.73, "H": 0.7}, "Y's_neighbours_Å": "B 1.90", "gap_at_Γ_eV": {"r²SCAN+rVV10": 5.71, "PBE0-D3(BJ)": 7.55}}, "atoms_about_M_at_the_top_Å": "B(M) 0.00 0.00 0.00; O 0.51 1.22 -0.18; O -1.05 -0.56 -0.64; O(X) 0.36 -0.63 1.29; H(H) 1.37 -0.74 1.10; Cl(Y) 2.13 -1.31 -0.62; Si -2.42 0.08 -1.20; Si 1.01 2.34 -1.24; Si -0.20 -2.08 1.97; O -1.69 -2.31 1.39; O -0.72 1.58 2.84; O 0.84 -3.22 1.52; O -0.17 -1.86 3.54; O 2.54 -1.89 2.44; B 2.20 -3.02 1.72", "rates": {"25 °C": {"log10_prefactor_per_s": 12.5, "log10_rate_once_there_per_s": -2.3, "log10_rate_at_1_bar_per_s": -8.5, "its_range_over_the_methods": [-13.9, -8.5], "free_energy_of_reaction_eV": 0.03}, "400 °C": {"log10_prefactor_per_s": 12.6, "log10_rate_once_there_per_s": 6.1, "log10_rate_at_1_bar_per_s": -0.8, "its_range_over_the_methods": [-3.2, -0.8], "free_energy_of_reaction_eV": 0.65}, "900 °C": {"log10_prefactor_per_s": 12.7, "log10_rate_once_there_per_s": 8.9, "log10_rate_at_1_bar_per_s": 1.9, "its_range_over_the_methods": [0.5, 1.9], "free_energy_of_reaction_eV": 1.45}}}}, {"cell": 2, "atoms_M_and_X": [32, 58], "chosen_for": "being typical", "outcome": "The path has one saddle. M and X stay bonded in the products.", "over_the_free_gas_and_the_bare_film_eV": {"before the top": {"r²SCAN+rVV10": -0.13, "r²SCAN": 0.17, "rev-vdW-DF2": 0.02, "PBE0-D3(BJ)": -0.05}, "top": {"r²SCAN+rVV10": 1.16, "r²SCAN": 1.46, "rev-vdW-DF2": 1.36, "PBE0-D3(BJ)": 1.27}, "products": {"r²SCAN+rVV10": 0.32, "r²SCAN": 0.61, "rev-vdW-DF2": 0.5, "PBE0-D3(BJ)": 0.34}}, "barrier_eV": {"r²SCAN+rVV10": 1.29, "r²SCAN": 1.28, "rev-vdW-DF2": 1.34, "PBE0-D3(BJ)": 1.32}, "r²SCAN+rVV10": {"zero-point_energies_to_add_eV": {"before the top": 0.07, "top": 0.01, "products": 0.13}, "top's_imaginary_wavenumber_with_the_rest_of_the_film_held_per_cm": 593, "bare_film": {"M's_neighbours_Å": "O 1.36, O 1.36, O 1.37", "X's_neighbours_Å": "B 1.36, Si 1.61", "angles_at_X_from_M_degrees": [137], "distances_Å": {"M–X": 1.36}, "Bader_charges": {"M": 2.44, "X": -1.62}, "gap_at_Γ_eV": {"r²SCAN+rVV10": 5.71, "PBE0-D3(BJ)": 7.73}}, "before the top": {"distances_Å": {"M–X": 1.35, "M–Y": 3.6, "Y–H": 1.3, "X–H": 3.56}, "Bader_charges": {"M": 2.44, "X": -1.62, "Y": -0.37, "H": 0.37}, "Y's_neighbours_Å": "H 1.30", "gap_at_Γ_eV": {"r²SCAN+rVV10": 5.8, "PBE0-D3(BJ)": 7.81}}, "top": {"distances_Å": {"M–X": 1.47, "M–Y": 2.65, "Y–H": 1.77, "X–H": 1.12}, "Bader_charges": {"M": 2.43, "X": -1.56, "Y": -0.69, "H": 0.62}, "gap_at_Γ_eV": {"r²SCAN+rVV10": 5.24, "PBE0-D3(BJ)": 7.02}}, "products": {"distances_Å": {"M–X": 1.57, "M–Y": 1.94, "Y–H": 2.71, "X–H": 1.03}, "Bader_charges": {"M": 2.36, "X": -1.53, "Y": -0.74, "H": 0.68}, "Y's_neighbours_Å": "B 1.94", "gap_at_Γ_eV": {"r²SCAN+rVV10": 5.65, "PBE0-D3(BJ)": 7.48}}, "atoms_about_M_at_the_top_Å": "B(M) 0.00 0.00 0.00; O 1.24 0.25 -0.39; O -1.09 -0.15 -0.75; O(X) -0.15 -0.31 1.43; H(H) -0.24 0.77 1.70; Cl(Y) -0.34 2.41 1.04; Si 2.20 1.44 -0.95; Si -0.96 -1.60 2.13; Si -2.67 0.15 -0.97; O -1.10 -2.71 0.97; O -2.39 -1.03 2.60; O 0.29 1.09 3.68; O -0.08 -2.15 3.34; B -0.63 2.10 3.80; O -1.95 1.91 3.45", "rates": {"25 °C": {"log10_prefactor_per_s": 13.7, "log10_rate_once_there_per_s": -8.1, "log10_rate_at_1_bar_per_s": -14.3, "its_range_over_the_methods": [-19.4, -14.3], "free_energy_of_reaction_eV": 0.89}, "400 °C": {"log10_prefactor_per_s": 13.3, "log10_rate_once_there_per_s": 3.6, "log10_rate_at_1_bar_per_s": -3.3, "its_range_over_the_methods": [-5.6, -3.3], "free_energy_of_reaction_eV": 1.52}, "900 °C": {"log10_prefactor_per_s": 13.1, "log10_rate_once_there_per_s": 7.6, "log10_rate_at_1_bar_per_s": 0.6, "its_range_over_the_methods": [-0.7, 0.6], "free_energy_of_reaction_eV": 2.32}}}}, {"cell": 2, "atoms_M_and_X": [34, 92], "chosen_for": "a low top", "outcome": "The path has one saddle. The barrier counts from another minimum of the molecule's, which lies 0.19 eV under the path's start. M and X stay bonded in the products.", "over_the_free_gas_and_the_bare_film_eV": {"before the top": {"r²SCAN+rVV10": -0.59, "r²SCAN": -0.33, "rev-vdW-DF2": -0.5, "PBE0-D3(BJ)": -0.55}, "top": {"r²SCAN+rVV10": 0.73, "r²SCAN": 1.0, "rev-vdW-DF2": 0.77, "PBE0-D3(BJ)": 0.81}, "products": {"r²SCAN+rVV10": 0.38, "r²SCAN": 0.65, "rev-vdW-DF2": 0.45, "PBE0-D3(BJ)": 0.38}}, "barrier_eV": {"r²SCAN+rVV10": 1.32, "r²SCAN": 1.33, "rev-vdW-DF2": 1.27, "PBE0-D3(BJ)": 1.36}, "r²SCAN+rVV10": {"zero-point_energies_to_add_eV": {"before the top": 0.06, "top": 0.03, "products": 0.13}, "top's_imaginary_wavenumber_with_the_rest_of_the_film_held_per_cm": 549, "bare_film": {"M's_neighbours_Å": "O 1.37, O 1.37, O 1.38", "X's_neighbours_Å": "B 1.37, Si 1.64", "angles_at_X_from_M_degrees": [118], "distances_Å": {"M–X": 1.37}, "Bader_charges": {"M": 2.41, "X": -1.61}, "gap_at_Γ_eV": {"r²SCAN+rVV10": 5.71, "PBE0-D3(BJ)": 7.73}}, "before the top": {"distances_Å": {"M–X": 1.37, "M–Y": 4.67, "Y–H": 1.33, "X–H": 4.08}, "Bader_charges": {"M": 2.41, "X": -1.61, "Y": -0.43, "H": 0.4}, "Y's_neighbours_Å": "H 1.33", "gap_at_Γ_eV": {"r²SCAN+rVV10": 5.7, "PBE0-D3(BJ)": 7.55}}, "top": {"distances_Å": {"M–X": 1.52, "M–Y": 2.28, "Y–H": 1.72, "X–H": 1.1}, "Bader_charges": {"M": 2.35, "X": -1.54, "Y": -0.63, "H": 0.61}, "gap_at_Γ_eV": {"r²SCAN+rVV10": 5.33, "PBE0-D3(BJ)": 7.14}}, "products": {"distances_Å": {"M–X": 1.6, "M–Y": 1.88, "Y–H": 2.75, "X–H": 0.98}, "Bader_charges": {"M": 2.34, "X": -1.52, "Y": -0.73, "H": 0.7}, "Y's_neighbours_Å": "B 1.88", "gap_at_Γ_eV": {"r²SCAN+rVV10": 5.28, "PBE0-D3(BJ)": 7.13}}, "atoms_about_M_at_the_top_Å": "B(M) 0.00 0.00 0.00; O 0.92 -0.75 -0.69; O 0.31 1.23 0.53; O(X) -1.44 -0.06 -0.49; H(H) -1.63 -0.82 0.29; Cl(Y) -0.76 -1.33 1.69; Si 2.45 -0.92 -0.11; Si 1.83 1.77 0.75; Si -2.38 1.32 -0.27; O 2.79 0.47 0.67; O -2.38 1.63 1.29; O -1.69 2.45 -1.16; O -1.78 -2.81 -1.32; O -3.87 0.98 -0.81; O -4.02 -1.45 -0.82", "rates": {"25 °C": {"log10_prefactor_per_s": 12.8, "log10_rate_once_there_per_s": -9.4, "log10_rate_at_1_bar_per_s": -9.4, "its_range_over_the_methods": [-11.9, -8.7], "free_energy_of_reaction_eV": 0.95}, "400 °C": {"log10_prefactor_per_s": 12.6, "log10_rate_once_there_per_s": 2.7, "log10_rate_at_1_bar_per_s": -0.3, "its_range_over_the_methods": [-2.3, -0.3], "free_energy_of_reaction_eV": 1.53}, "900 °C": {"log10_prefactor_per_s": 12.5, "log10_rate_once_there_per_s": 6.9, "log10_rate_at_1_bar_per_s": 2.3, "its_range_over_the_methods": [1.1, 2.3], "free_energy_of_reaction_eV": 2.27}}}}], "run_times": ["r²SCAN+rVV10 relaxation of the film alone, in VASP, 3 runs (113 atoms): 338 to 734 s each on 16 vCPUs (AMD EPYC, Intel Xeon).", "a search for the reaction's paths with the learned potential PET-MAD and D3(BJ), 3 runs (115 atoms): 3,018 to 5,026 s each on 8 vCPUs (AMD EPYC).", "r²SCAN+rVV10 search for the saddle and its two sides, in VASP, with the learned potential PET-MAD choosing the steps, 6 runs (115 atoms): 1,674 to 6,569 s each on 16 vCPUs (AMD EPYC, Intel Xeon).", "r²SCAN+rVV10 relaxation of the products, in VASP, with the learned potential PET-MAD choosing the steps, 6 runs (115 atoms): 235 to 900 s each on 16 vCPUs (AMD EPYC, Intel Xeon).", "single points in r²SCAN+rVV10, then rev-vdW-DF2, then r²SCAN, then PBE0-D3(BJ), in VASP, 19 runs (2 to 115 atoms): 176 to 2,088 s each on 16 vCPUs (AMD EPYC, Intel Xeon).", "r²SCAN+rVV10 vibrations of the reacting atoms, by finite differences, in VASP, 24 runs (113 to 115 atoms): 603 to 1,850 s each on 16 vCPUs (AMD EPYC, Intel Xeon).", "r²SCAN+rVV10 single points with no spin, opposed spins and as a triplet, in VASP, 12 runs (115 atoms): 634 to 3,797 s each on 16 vCPUs (AMD EPYC, Intel Xeon).", "r²SCAN+rVV10 relaxation of the film once the gas is taken out, in VASP, with the learned potential PET-MAD choosing the steps, 6 runs (113 atoms): 162 to 435 s each on 16 vCPUs (AMD EPYC, Intel Xeon).", "r²SCAN+rVV10 relaxation and vibrations of the free gas, in VASP (2 atoms): 303 s on 16 vCPUs (Intel Xeon)."]}